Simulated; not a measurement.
{"formula": "MgNi3Zn2", "space_group": "P4/mmm", "property": "Bader charges", "method": {"name": "r²SCAN, with Bader's analysis of the density", "program": "our DFT code", "known_error": "In our tests on over 100 crystals, our DFT code's and VASP's mean charges of an element differed by 0.01 e in the median, and by about 0.3 e at most, in perchlorates, where our DFT code's match a calculation with all the electrons."}, "notes": ["Sites are numbered by element in the order of the structure's list, and are given only where an element's atoms differ by 0.05 e or more.", "A Bader charge is not an oxidation state: in a salt it's usually smaller, and in an alloy it also counts how the atoms share the space.", "Our own script averages the atoms' charges, and gives any maximum of the density on a bond between two like atoms of a non-metal or metalloid to those atoms.", "Electrons between the atoms, as in an electride, count as an atom's unless the density has a maximum there."], "values": {"mean_charges_e": {"Mg": 1.55, "Ni": -0.66, "Zn": 0.21}, "charges_of_unlike_sites_e": {"Ni1": -0.23, "Ni2": -0.87}, "mean_basin_volumes_Å3": {"Mg": 5.4, "Ni": 15.2, "Zn": 11.3}}, "structure": {"cell": {"a": 2.788, "c": 9.463}, "sites": [["Mg", "1a", 0, 0, 0], ["Ni", "1d", 0.5, 0.5, 0.5], ["Ni", "2h", 0.5, 0.5, 0.187], ["Zn", "2g", 0, 0, 0.341]], "relaxed_in": "r²SCAN", "starting_structure": "a calculated one from the Alexandria database"}, "ground_state": {"method": "r²SCAN", "program": "our DFT code", "energy_above_hull_meV_per_atom": 36, "magnetic_order": "none"}, "run_times": {"this_property": ["Our DFT code, r²SCAN single point with Bader charges (6 atoms, 1,176 k-points): 17 s on 4 vCPUs (AMD EPYC)."]}}